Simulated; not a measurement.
{"material": "amorphous Al₆₂Si₃₈ oxynitride with 12% N", "family": "silicate glasses and oxynitrides", "design": {"base": "Si", "second": "Al", "second_percent": 62, "third": null, "third_percent": 0, "fourth": null, "fourth_percent": 0, "nitrogen": 12}, "nominal_atomic_percent": {"Al": 23.9, "N": 7.37, "O": 54.08, "Si": 14.65}, "method": "One cell of this glass, which learned potentials quenched from the melt and DFT then relaxed. One cell's values scatter about the glass's. Springs kept the hot anions from pairing. So fast a quench leaves more disorder than a real glass has, and the composition may really crystallise or unmix. VASP then calculated the cells in r²SCAN+rVV10 at one k-point, without spin. A cell counts as relaxed if no force is over 0.15 eV/Å. A learned potential proposes how the ions follow a strain or a field, and directions in which it slides are pinned. That can leave one cell's modulus a fifth too high. The moduli are Voigt's averages, an upper bound. Neighbours are counted within 1.32 times the cation's usual distance to its three nearest anions, and their means are over the cations. The mean bond length averages each kind of bond's median. The formation energy is from the elements' crystals and molecules, whose runs had their own cutoff and k-meshes, with no correction. The electrons' responses are plain r²SCAN's. The spectrum is of independent electrons on a finer mesh, with the empty bands raised by HSE06's shift. Tauc's line is fitted where α is 30,000 to 200,000 per cm, and no gap is given where it ends well below the cells' lowest transitions. The index is at 633 nm, from ε∞ in a finite field, with that spectrum's dispersion.", "check_against_measurements": {"summary": "Against measurements on dense films and bulk glasses of oxides and oxynitrides, this method's mean error, and its root-mean-square error in a change, were: density 1% low and 5% (45 cases); Young's modulus 18% low and 21% (29 cases); index 1% high and 3% (34 cases); dielectric constant κ 3% low and 37% (76 cases); Tauc gap 13% low and 23% (31 cases, and 1 with no value). Over amorphous materials of all sorts, they were 1% high and 2% for 50 bond lengths, and 1% high and 13% for 53 coordination numbers. No formation energy or thermal conductivity was compared.", "properties": {"density": {"bar": "met", "least_change_taken_as_resolved": "12%"}, "Young's modulus": {"bar": "missed, with an error in a change of 21% (23% among films), against a bar of 11% and 64% for predicting no change", "least_change_taken_as_resolved": "26%"}, "refractive index": {"bar": "missed, with an error in a change of 4.1% among films, against a bar of 3.5% and 19% for predicting no change", "least_change_taken_as_resolved": "7%"}, "dielectric constant κ": {"bar": "missed, with an error in a change of 37% (45% among films), against a bar of 15% and 90% for predicting no change", "least_change_taken_as_resolved": "45%"}, "Tauc gap": {"bar": "missed, with an error in a change of 23%, against a bar of 9% and 39% for predicting no change", "least_change_taken_as_resolved": "26%"}, "mean bond length": {"bar": "missed, with an error in a change of 2.7% among films, against a bar of 2% and 22% for predicting no change", "least_change_taken_as_resolved": "4%"}, "mean coordination number": {"bar": "missed, with an error in a change of 13% (15% among films), against a bar of 10% and 69% for predicting no change", "least_change_taken_as_resolved": "17%"}}}, "atoms_in_the_cell": {"Al": 24, "N": 8, "O": 54, "Si": 15}, "density_g_per_cm3": 2.808, "youngs_modulus_gpa": 98.305, "mean_coordination": 4.256, "mean_bond_length_angstrom": 1.753, "formation_energy_ev_per_atom": -2.802, "static_dielectric_constant": 8.107, "refractive_index": 1.653, "tauc_gap_ev": 5.94, "bulk_modulus_gpa": 75.785, "shear_modulus_gpa": 38.287, "electronic_dielectric_constant": 2.688, "hse06_gap_between_levels_at_gamma_ev": 4.73, "failures": [], "structure_from_the_learned_potential": {"cubic_cell_side_angstrom": 10.671, "positions_angstrom": {"Al": [[1.594, 7.695, 7.284], [6.396, 10.048, 5.736], [2.457, 6.955, 1.442], [4.212, 2.402, 3.789], [7.102, 7.45, 10.246], [10.092, 2.78, 2.416], [5.21, 0.342, 8.699], [2.243, 9.506, 10.16], [8.714, 1.752, 0.053], [3.216, 10.43, 6.597], [9.162, 10.619, 6.359], [3.732, 7.084, 3.783], [4.877, 8.104, 7.472], [0.392, 0.785, 4.648], [7.176, 2.895, 2.288], [5.673, 6.306, 2.126], [0.75, 4.553, 7.074], [4.842, 8.68, 0.017], [8.343, 2.153, 5.128], [5.632, 5.786, 8.807], [6.845, 7.298, 4.926], [6.085, 0.649, 0.59], [1.849, 2.012, 8.725], [7.03, 2.981, 8.009]], "N": [[3.608, 9.0, 3.568], [5.596, 7.703, 9.178], [8.479, 2.619, 9.074], [9.581, 4.74, 7.351], [1.009, 10.662, 3.029], [1.91, 5.893, 7.499], [6.662, 10.564, 9.695], [5.301, 2.24, 8.239]], "O": [[8.465, 3.465, 1.003], [3.928, 6.245, 2.101], [8.555, 2.711, 3.456], [6.871, 4.831, 7.864], [9.445, 10.653, 9.56], [5.922, 10.367, 4.081], [1.083, 8.7, 8.846], [7.829, 8.568, 4.276], [0.669, 5.21, 4.314], [8.036, 9.74, 7.47], [3.949, 10.088, 9.643], [3.131, 8.71, 7.124], [2.946, 1.399, 7.403], [3.852, 4.018, 6.911], [5.12, 2.034, 0.204], [1.224, 6.247, 0.523], [0.922, 7.654, 5.658], [5.213, 10.036, 1.45], [2.911, 3.545, 3.691], [1.393, 0.445, 9.335], [0.373, 4.033, 1.724], [2.957, 2.864, 9.677], [1.911, 7.162, 3.157], [4.543, 1.909, 5.465], [9.362, 9.636, 2.245], [7.601, 3.308, 6.244], [6.004, 8.311, 6.107], [9.881, 1.559, 5.754], [10.116, 1.338, 1.233], [0.536, 3.078, 8.325], [1.492, 3.473, 5.933], [8.416, 8.394, 9.767], [7.76, 5.981, 5.569], [5.605, 6.887, 3.781], [5.018, 10.356, 7.026], [10.069, 7.478, 3.615], [9.305, 5.955, 1.305], [3.678, 0.737, 3.13], [7.479, 1.337, 1.295], [3.142, 8.246, 0.42], [10.654, 10.307, 7.256], [4.624, 6.312, 7.381], [2.116, 0.089, 5.227], [6.835, 4.962, 1.976], [3.369, 6.099, 5.168], [7.391, 5.72, 10.205], [10.145, 4.653, 9.996], [6.096, 7.63, 1.028], [5.692, 2.687, 3.042], [7.576, 0.687, 5.726], [4.965, 4.551, 9.818], [9.871, 9.965, 4.813], [0.842, 9.679, 0.574], [0.533, 2.482, 3.784]], "Si": [[4.797, 10.095, 3.039], [0.03, 5.243, 0.736], [8.055, 4.901, 6.67], [8.039, 5.065, 0.858], [4.174, 2.47, 6.894], [1.47, 3.753, 4.355], [8.038, 9.798, 9.09], [0.018, 10.443, 1.703], [3.342, 5.555, 6.672], [2.481, 10.279, 3.648], [4.536, 3.019, 9.762], [9.725, 3.73, 8.744], [0.741, 6.857, 4.266], [0.189, 10.133, 8.807], [9.287, 8.888, 3.708]]}}, "structure_relaxed_by_dft": {"cubic_cell_side_angstrom": 10.654, "positions_angstrom": {"Al": [[1.588, 7.681, 7.278], [6.389, 10.04, 5.747], [2.458, 6.939, 1.435], [4.204, 2.39, 3.774], [7.105, 7.44, 10.244], [10.076, 2.785, 2.387], [5.193, 0.344, 8.695], [2.248, 9.488, 10.148], [8.706, 1.719, 0.035], [3.208, 10.411, 6.592], [9.15, 10.612, 6.349], [3.725, 7.065, 3.778], [4.869, 8.092, 7.473], [0.395, 0.791, 4.633], [7.176, 2.884, 2.285], [5.666, 6.285, 2.129], [0.746, 4.548, 7.067], [4.841, 8.659, 0.028], [8.336, 2.159, 5.117], [5.64, 5.785, 8.807], [6.826, 7.297, 4.923], [6.076, 0.643, 0.6], [1.84, 2.01, 8.705], [7.012, 2.977, 7.986]], "N": [[3.605, 8.973, 3.564], [5.597, 7.698, 9.176], [8.453, 2.612, 9.059], [9.564, 4.743, 7.338], [1.011, 10.636, 3.02], [1.909, 5.883, 7.497], [6.653, 10.553, 9.682], [5.286, 2.236, 8.226]], "O": [[8.475, 3.454, 1.014], [3.924, 6.227, 2.093], [8.554, 2.71, 3.449], [6.855, 4.829, 7.846], [9.417, 10.648, 9.558], [5.915, 10.343, 4.09], [1.093, 8.687, 8.832], [7.809, 8.561, 4.267], [0.651, 5.2, 4.309], [8.014, 9.726, 7.444], [3.941, 10.066, 9.631], [3.13, 8.692, 7.114], [2.937, 1.391, 7.394], [3.846, 4.012, 6.901], [5.102, 2.011, 0.195], [1.224, 6.256, 0.499], [0.923, 7.649, 5.648], [5.207, 10.01, 1.448], [2.905, 3.534, 3.68], [1.393, 0.451, 9.334], [0.389, 4.038, 1.711], [2.945, 2.871, 9.652], [1.906, 7.138, 3.144], [4.525, 1.901, 5.448], [9.339, 9.628, 2.234], [7.586, 3.314, 6.224], [5.994, 8.301, 6.111], [9.873, 1.564, 5.747], [10.108, 1.333, 1.222], [0.528, 3.078, 8.315], [1.485, 3.464, 5.926], [8.418, 8.375, 9.734], [7.748, 5.983, 5.551], [5.593, 6.866, 3.781], [5.008, 10.348, 7.024], [10.048, 7.472, 3.603], [9.293, 5.954, 1.307], [3.675, 0.729, 3.122], [7.473, 1.333, 1.294], [3.143, 8.238, 0.434], [10.624, 10.296, 7.263], [4.619, 6.305, 7.388], [2.116, 0.084, 5.223], [6.827, 4.942, 1.969], [3.368, 6.084, 5.162], [7.382, 5.707, 10.181], [10.113, 4.656, 9.977], [6.099, 7.612, 1.041], [5.687, 2.67, 3.028], [7.563, 0.702, 5.722], [4.971, 4.543, 9.814], [9.855, 9.958, 4.802], [0.823, 9.651, 0.551], [0.526, 2.479, 3.765]], "Si": [[4.796, 10.068, 3.042], [0.033, 5.248, 0.724], [8.041, 4.905, 6.655], [8.035, 5.051, 0.853], [4.162, 2.464, 6.88], [1.461, 3.745, 4.344], [8.016, 9.782, 9.068], [0.022, 10.425, 1.694], [3.342, 5.55, 6.672], [2.478, 10.252, 3.644], [4.525, 3.015, 9.747], [9.693, 3.727, 8.727], [0.734, 6.848, 4.257], [0.186, 10.118, 8.815], [9.266, 8.883, 3.699]]}}, "run_times": ["melt and quench on the learned potential PET-MAD-S 1.6 (with VASP's single points, to correct its pressure), 6 runs (96 to 101 atoms): 6,275 to 7,413 s each on 4 vCPUs (AMD EPYC).", "r²SCAN+rVV10 relaxation in VASP, 6 runs (96 to 101 atoms): 145 to 464 s each on 16 vCPUs (AMD EPYC, Intel Xeon).", "r²SCAN response to a field in VASP, 4 runs (96 to 101 atoms): 623 to 1,029 s each on 16 vCPUs (AMD EPYC).", "r²SCAN+rVV10 force constants in VASP, 4 runs (96 to 101 atoms): 347 to 610 s each on 16 vCPUs (AMD EPYC, Intel Xeon).", "r²SCAN+rVV10 elastic constants in VASP, 6 runs (96 to 101 atoms): 498 to 995 s each on 16 vCPUs (AMD EPYC, Intel Xeon).", "HSE06 levels in VASP, 4 runs (96 to 101 atoms): 78 to 165 s each on 16 vCPUs (AMD EPYC, Intel Xeon).", "r²SCAN optical spectrum in VASP, 4 runs (96 to 101 atoms): 408 to 548 s each on 16 vCPUs (AMD EPYC)."]}